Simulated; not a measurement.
{"step": "SiI3N(CH3)2* → N(CH3)2* + SiI3*", "face": "C54-TiSi₂(111)", "about": "Part of a network of reactions for the thermal atomic layer deposition of TiSi2 on itself. The slab was cut from the crystal at rev-vdW-DF2's lattice (a = 4.805, b = 8.267, c = 8.541 Å), and is 6.9 Å thick, with its lowest 42% of atoms held and Si outermost. In rev-vdW-DF2 it had the lowest surface energy of 26 endings of 9 low-index faces that aren't polar, each in its smallest cell, at chemical potentials midway between those of the film's equilibria with its two neighbouring solids. In rev-vdW-DF2's tests of this slab with Cl, CO and an adatom, a finer k-mesh than the energies' moved an energy of adsorption by up to 0.01 eV (1.1%), a wider cell (where the site was the same) by 0.006 eV (0.5%), and more held layers by 0.04 eV (3.5%), where the percentages are of those energies' mean size. The film is taken to be this form of the crystal, though it may grow in another, or be amorphous.", "method": "Plane-wave PAW DFT in our DFT code. rev-vdW-DF2 made the structures and vibrations, from starts that learned potentials proposed, and r²SCAN+rVV10, optB88-vdW and RPBE are single points on those structures. optB88-vdW is close kin to rev-vdW-DF2, so their agreement shows little, and RPBE has no dispersion, so it binds large fragments too weakly. A star marks what is adsorbed. Each fragment is alone in its cell on a clean face, where a film that grows is crowded and rough. Energies are electronic, with no zero-point energy unless they say so. The slab is Ti24Si48, with its lowest 30 atoms held, in a cell of 1.36 nm² by 25 Å, with a dipole correction. Its k-mesh is 2×2 shifted for structures and 3×3 for energies, which are extrapolated from a Gaussian smearing of 0.2 eV. Each energy had a search for lower electronic states. rev-vdW-DF2's also tested for a magnet, and the other methods have spin only where it found one. Reactants and products are each at their lowest found, and apart, from runs that aren't among those timed here. For a metal complex that any cycle doses, a whole silane, H2, O2, O3 and N2O, that is only among the forms in which it lands from the gas.", "search": "The learned potential PET-MAD began 36 scans and 80 guesses with the bonds half made, and refined the lowest.", "known_errors": ["Against 9 binding energies of H, O and small molecules on Ru, Rh and Ir, derived from measurements, the mean absolute error was 0.33 eV (29% of the mean size) in rev-vdW-DF2, 0.49 (43%) in r²SCAN+rVV10, 0.33 (29%) in optB88-vdW and 0.29 (25%) in RPBE. In rev-vdW-DF2, all of them were too strong. RPBE's error is mostly that of NH₃ and two alkanes, which it binds too weakly or not at all. In rev-vdW-DF2, 7 differences between them of over 0.2 eV (0.61 on average) were 25% off, and 100% had the right sign. So rev-vdW-DF2 missed our pass mark (0.2 eV and 25%, with differences under 50% off and 85% right in sign). Trends between faces are barely tested. No measured case had a halogen, a precursor or a large ligand, or was on Mo or a compound.", "A random 162 steps were searched again on PET-MAD alone, about three times as hard and from another seed. In rev-vdW-DF2 its top was over 0.1 eV lower (about 14% of a typical barrier) in 24, and that much higher in 11. Only 10 of the lower ones were converged saddles that lead to the products, and those were at most 0.5 eV lower.", "As a test of the program alone, VASP made r²SCAN+rVV10 single points on the same structures for 1099 steps of smaller fragments without spin. Its barriers differed from our DFT code's by a mean 0.004 eV (0.6% of their mean size), and by at most 0.03."], "outcome": "Its barrier is unknown, which doesn't show that the step is slow. The search with the potential found no path from these reactants to these products.", "reaction_energy_eV": {"rev-vdW-DF2": -0.89, "r²SCAN+rVV10": -0.81, "optB88-vdW": -0.79, "RPBE": -0.58, "range": "0.31 eV, 40% of their mean size (0.10 eV without RPBE)", "signs": "agree"}, "notes": ["SiI3N(CH3)2* is taken as it lands from the gas, with no full bond from its Si to the slab. A form with one may be much lower, and may be the one in which it lands on another face."], "run_times": ["a search for a fragment's poses with the learned potential PET-MAD (85 atoms): 881 s on 16 vCPUs (AMD EPYC).", "a search for a step's saddles with the learned potential PET-MAD (85 atoms): 3,850 s on 16 vCPUs (AMD EPYC)."]}